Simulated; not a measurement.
{"formula": "SrCa7Mn7TiO23", "space_group": "P1", "property": "plasma frequency and Fermi velocity", "method": {"name": "r²SCAN+U (U = 1.7 eV on Mn and 1.4 eV on Ti)", "program": "The DFT code and BoltzTraP2 26.3.1", "known_error": "In our tests on 28 metals, its plasma frequencies missed the measured ones by 13% in the median and were mostly too high, most of all in the magnets Fe and FeSn, at 1.7 and 2.6 times the measured."}, "notes": ["BoltzTraP2 interpolated the bands from 246 irreducible k-points. The sums over the Fermi surface are at 300 K, without spin–orbit coupling. The plasma frequency is Drude's, unscreened. All electrons are taken to have one mean free path λ, which isn't calculated. Correlations that make electrons heavier are left out.", "These figures depend on the U, and this method can leave a real Mott insulator metallic.", "These are the figures of the magnetic order that is given, and can change much with that order.", "The remaining notes are on the crystal's structure and ground state.", "r²SCAN+U can choose the wrong magnetic order, or give one to a crystal that really has none."], "caution": "The crystal's structure or ground state is in some doubt; see the notes after the results.", "values": {"plasma_frequency_eV": 1.68, "rms_fermi_velocity_1e5_m_per_s": 3.88, "resistivity_times_mean_free_path_1e-16_ohm_m2": 72.0, "lowest_plasma_frequency_eV": 1.46, "highest_plasma_frequency_eV": 1.9, "resistivity_times_mean_free_path_along_best_axis_1e-16_ohm_m2": 58.8, "resistivity_times_mean_free_path_along_worst_axis_1e-16_ohm_m2": 94.9, "spin_polarisation_of_current_percent": 100}, "structure": {"cell": {"a": 7.507, "b": 7.543, "c": 7.571, "alpha": 89.95, "beta": 89.96, "gamma": 89.52}, "sites": [["Sr", "1a", 0, 0, 0], ["Ca", "1a", 0.0164, 0.5156, 0.4902], ["Ca", "1a", 0.0229, 0.027, 0.4962], ["Ca", "1a", 0.4955, 0.4844, 0.0005], ["Ca", "1a", 0.5163, 0.0015, 0.0007], ["Ca", "1a", 0.5253, 0.0346, 0.4964], ["Ca", "1a", 0.5498, 0.5076, 0.4955], ["Ca", "1a", 0.9876, 0.4733, 0.9983], ["Mn", "1a", 0.2613, 0.2579, 0.7512], ["Mn", "1a", 0.2612, 0.2594, 0.2476], ["Mn", "1a", 0.2641, 0.7529, 0.2518], ["Mn", "1a", 0.7594, 0.7565, 0.2469], ["Mn", "1a", 0.7595, 0.2567, 0.249], ["Mn", "1a", 0.7598, 0.2568, 0.7469], ["Mn", "1a", 0.7619, 0.7561, 0.7498], ["Ti", "1a", 0.2704, 0.7459, 0.7246], ["O", "1a", 0.0101, 0.2299, 0.2238], ["O", "1a", 0.0107, 0.2283, 0.775], ["O", "1a", 0.0119, 0.7876, 0.7147], ["O", "1a", 0.0116, 0.7894, 0.2885], ["O", "1a", 0.2247, 0.2834, 0.4996], ["O", "1a", 0.2246, 0.5091, 0.1981], ["O", "1a", 0.2281, 0.508, 0.8005], ["O", "1a", 0.2916, 0.0042, 0.7286], ["O", "1a", 0.2939, 0.0046, 0.2748], ["O", "1a", 0.2974, 0.2226, 0.9991], ["O", "1a", 0.3039, 0.6961, 0.5025], ["O", "1a", 0.5092, 0.293, 0.2799], ["O", "1a", 0.5092, 0.2937, 0.7158], ["O", "1a", 0.5093, 0.7276, 0.191], ["O", "1a", 0.5111, 0.7273, 0.8018], ["O", "1a", 0.7098, 0.7807, 0.4982], ["O", "1a", 0.7256, 0.0065, 0.7765], ["O", "1a", 0.7266, 0.0072, 0.2209], ["O", "1a", 0.7333, 0.2848, 0.998], ["O", "1a", 0.7828, 0.2237, 0.498], ["O", "1a", 0.7915, 0.507, 0.2798], ["O", "1a", 0.7947, 0.5072, 0.713], ["O", "1a", 0.8115, 0.7278, 0.9983]], "relaxed_in": "r²SCAN+U (U = 1.7 eV on Mn and 1.4 eV on Ti)", "starting_structure": "a calculated one from the Materials Project"}, "ground_state": {"method": "r²SCAN+U", "program": "dft", "energy_above_hull_meV_per_atom": 46, "magnetic_order": "ferromagnetic", "kind_of_order_is_decided_in_this_method": false}, "notes_on_the_results": {"notes": ["The plasma frequency is 1.90 eV along c, 1.65 normal to the ac plane and 1.46 along a, with a root mean square of 1.68.", "The resistivity times λ is 58.8 × 10⁻¹⁶ Ω m² along c, 70.8 along b and 94.9 along a, with a harmonic mean of 72.0.", "The mean plasma frequency is 1.68 eV for the majority spin and 0.00 eV for the minority spin, which add in squares. In these sums the two spins have 0.08 and 0.00 states per eV and atom. With one relaxation time, the current's spin polarisation is 100%, in favour of the majority spin.", "The remaining notes are on the crystal's structure and ground state.", "The crystal's relaxation began in space group Cm with 39 atoms in the primitive cell, and didn't keep that symmetry.", "The magnetic order is undecided, since the lowest states are too close to rank with confidence.", "The ground state's Fermi level lies about 0.6 eV above a gap of about 0.4 eV, with 1 electron between them for every 39 atoms.", "The crystal comes out as a metal with its U, which suits insulators: a U favours moments, and an order of charges or orbitals that would open a gap can be missed."]}, "run_times": {"this_property": ["r²SCAN+U single point with band energies, 3 runs (39 atoms, 200 k-points, spin-polarised): from 8.4 min (bands at 92 k-points) to 21 min (bands at 320 k-points) on 16 vCPUs (Intel Xeon), summing to 43 min.", "BoltzTraP2, band interpolation and Boltzmann transport, 2 runs (39 atoms, 5 bands): 3 s (92 irreducible k-points) and 3 s (246 irreducible k-points) on 4 vCPUs (AMD EPYC).", "Together these used 11 vCPU-hours."]}}